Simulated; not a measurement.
{"formula": "BaPbO3", "space_group": "Imma", "property": "band gap", "method": {"name": "HSE06, without phonons or spin–orbit coupling, but for the values that name the coupling", "program": "dft", "known_error": "In our tests on 27 semiconductors to which it gave under 1 eV, HSE06 missed the measured gap by 0.2 eV on average."}, "notes": ["The change that spin–orbit coupling makes to the gap is from HSE06 made self-consistent with it."], "structure": {"cell": {"a": 6.046, "b": 8.536, "c": 6.118}, "sites": [["Ba", "4e", 0, 0.25, 0.4953], ["Pb", "4a", 0, 0, 0], ["O", "4e", 0, 0.25, 0.9352], ["O", "8g", 0.25, 0.0361, 0.25]], "relaxed_in": "r²SCAN", "starting_structure": "a calculated one from the Materials Project"}, "values": {"band_gap_eV": 0.5, "gap_type": "direct", "valence_top_at": "Γ", "conduction_bottom_at": "Γ", "least_direct_gap_eV": 0.5, "band_gap_with_spin_orbit_eV": 0.48, "least_direct_gap_with_spin_orbit_eV": 0.48}, "ground_state": {"method": "r²SCAN", "program": "dft", "energy_above_hull_meV_per_atom": 0, "band_gap_eV": 0.29, "band_gap_with_spin_orbit_eV": 0.27, "magnetic_order": "none"}, "notes_on_the_results": {"notes": ["The coupling changes the ground state's gap by at most a third, and on average narrows its direct gaps by under a third of the least one, so the bands are taken not to be inverted by it.", "The remaining notes are on the crystal's structure and ground state.", "The crystal's relaxation began in space group C2/m with 10 atoms in the primitive cell, and ended within 0.03 Å of the higher symmetry of space group Imma."]}, "run_times": {"this_property": ["HSE06 single point with band energies, 4 runs (10 atoms, bands at 5 k-points): from 11 s (75 k-points) to 23 s (5×5×5 k-mesh) on 16 vCPUs (AMD EPYC), summing to 72 s.", "HSE06+SOC single point (10 atoms, 75 k-points): 50 s on 16 vCPUs (AMD EPYC).", "HSE06+SOC single point with band energies (10 atoms, 75 k-points, bands at 5 k-points): 1.9 min on 16 vCPUs (AMD EPYC).", "Together these used 63 vCPU-minutes."]}}